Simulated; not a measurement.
{"material": "amorphous SiO₂/largely crystalline HfO₂ with an oxide layer of 50% P and 50% Yb, at 3.6×10¹⁴ cations/cm²", "family": "thinner and thicker dipole layers between amorphous silica and largely crystalline hafnia", "design": {"dopant": "P", "codopant": "Yb", "share": 50, "cations": 4}, "added_cations_1e14_per_cm2": {"P": 1.81, "Yb": 1.81}, "method": "Learned potentials made this structure. NEP89 quenched the two films, and PET-MAD relaxed them, and then, with every mass set to 25 u, melted the middle of the stack at 5000 K, held it at 3200 K for 4.5 ps, cooled it to 1400 K in 9 ps and then to 100 K, and relaxed it. r²SCAN in VASP at 420 eV (PAW, Γ point, dipole correction) then relaxed it for up to 12 steps, towards 0.12 eV/Å. Atoms tagged 0 stayed where the potentials put them, and those tagged 2 moved as one body. A threshold shift is the vacuum step of a blank, which is the same stack with a layer of HfO₂, less this stack's. The learned potential is poor for open 4f shells, so it melted Lu in place of Yb, and only the DFT relaxation tells the two apart. There Yb is trivalent, with its 4f electrons held in the core, so their levels are left out of the gap. In trials with P alone, at eight cations a cell, no chain of bonds joined the silica to the hafnia in 3 of 16 cells. The shift of such a cell is that of two separate faces with the oxide between them, and not of a bonded gate stack. Our DFT code has no PAW file of Eu, Gd or Yb with 4f in the core, so VASP calculated these cells. The undoped ones are our DFT code's. The blank's layer has as many cations as this one. What HSE06 adds to the blank is taken from a blank with eight. No cell was tested for whether bonds still join the silica to the hafnia.", "check_against_measurements": "At this dose the method failed its check. With La, Al and Y, mean shifts from the blank were 0.165 V off, where predicting no shift gives 0.166, though the three came out in the measured order. From the stack with no layer, which wasn't the check's zero, they were 0.05 V off. The measured values were interpolated or scaled from other doses, and the other elements and quantities are unchecked at this one. No measured shift was compared for P. No measured shift was compared for Yb.", "limits": "There is no silicon channel, gate metal or fixed charge, and the layer was put at the interface by hand. The potentials have no explicit long-range electrostatics. PET-MAD's energies favour large dipoles more than r²SCAN's do, so it probably exaggerates differences between layers. The slab's free faces can set its gap. The melt's height is fixed by an assumed volume for each oxide, which the added thickness mostly repeats.", "note": "This is one small glass. Its step scatters from glass to glass by 0.6 to 1.2 V, depending on the layer, so only the mean of many is a prediction. A state's shares are of its weight inside VASP's PAW spheres, and another division would give other shares.", "zero_of_the_shifts": "The blank only adds HfO₂ to HfO₂, which should shift nothing, yet its vacuum step lies 0.21 ± 0.05 V from that of the stack with no layer, for an unknown cause. So the zero of these shifts is unsure by about that much, and those from the blank were mostly more negative than the measured ones. This layer's mean shift is negative from the blank and positive from the stack with no layer, so the calculation doesn't show which way it moves a threshold.", "threshold_shift_of_all_cells_V": {"mean": -0.205, "standard_error": 0.078, "cells": 126, "mean_from_the_stack_with_no_layer": 0.014}, "r2SCAN": {"vacuum_step_hafnia_less_silica_eV": -0.123, "slab_gap_eV": 4.058, "highest_filled_state_shares": {"O": 0.94, "Si": 0.0, "Hf": 0.06, "Yb": 0.0, "P": 0.0}, "lowest_empty_state_shares": {"O": 0.18, "Si": 0.0, "Hf": 0.82, "Yb": 0.0, "P": 0.0}, "threshold_shift_V": -0.57, "largest_force_left_eV_per_angstrom": 0.132, "dopants": {"P": {"effective_coordination_number": 3.97, "oxygen_bond_angstrom": 1.536, "share_of_its_oxygens_on_Si": 0.0, "share_of_its_oxygens_on_Hf": 0.75}, "Yb": {"effective_coordination_number": 4.9, "oxygen_bond_angstrom": 2.198, "share_of_its_oxygens_on_Si": 0.3, "share_of_its_oxygens_on_Hf": 0.6}}, "Si_O_Si_bridges": 47, "oxygens_on_one_Si": 2, "O_O_bonds": 0}, "structure_from_the_learned_potentials": {"cell_angstrom": [10.5, 10.5, 28.0], "elements": "O Si O O Si O O O O O O O Si Si O O Si Si O O Si O O O O O O Si Si O Si Si O Si Si Si O Si O O O Si Si O O O O O Si Si O O Si Si O O O O O O Si O O O O Si O O O O Si O O O O Hf O O Hf O O O O O O O Hf O O O O O O Hf O O O O Hf O O O Hf Hf O O Hf Hf O O O O O O O O Hf O Hf O Hf Hf O Hf O Hf O Hf O Hf Hf O Hf O O Hf O Hf Hf O O Hf O Hf O O O O Yb P O O P O O Yb", "tags": "111010100010011100000100100111111011000101011111000100100001010010110010122222112211112221212122112212111122211111121222122221212111212122211211111111111111", "positions_angstrom": [[2.452, 5.557, 10.19], [2.256, 8.426, 11.996], [10.22, 2.128, 11.013], [10.174, 3.996, 5.145], [6.05, 1.857, 11.71], [6.128, 1.006, 5.622], [5.694, 1.543, 10.146], [4.032, 7.667, 8.246], [0.287, 7.834, 7.46], [8.171, 8.088, 7.81], [5.369, 0.618, 12.537], [9.475, 1.37, 5.536], [5.433, 10.312, 6.517], [3.076, 4.241, 9.416], [9.916, 8.564, 9.819], [9.125, 10.404, 11.432], [9.619, 8.668, 8.21], [2.504, 10.096, 6.778], [2.319, 4.42, 5.523], [2.261, 8.677, 5.976], [0.765, 8.012, 5.916], [6.975, 7.156, 9.875], [1.303, 0.606, 6.405], [10.314, 9.224, 5.305], [9.153, 8.088, 12.448], [5.412, 8.695, 6.199], [7.575, 3.194, 5.446], [2.154, 5.447, 11.821], [5.153, 9.546, 12.951], [4.511, 4.069, 10.134], [5.821, 7.602, 10.898], [8.808, 1.343, 10.865], [10.148, 4.312, 9.756], [4.936, 7.294, 6.942], [4.809, 4.608, 11.635], [0.609, 3.422, 10.671], [6.409, 2.52, 7.749], [6.594, 1.3, 8.81], [6.242, 6.45, 7.389], [1.982, 3.075, 9.826], [8.523, 5.543, 8.368], [9.919, 9.004, 11.415], [10.264, 0.127, 6.189], [8.128, 1.278, 9.381], [0.96, 4.35, 11.962], [3.596, 9.056, 12.732], [5.336, 6.157, 11.513], [6.236, 8.477, 12.237], [9.132, 2.937, 5.853], [0.816, 5.0, 5.777], [6.099, 10.469, 8.0], [2.422, 8.295, 10.393], [6.217, 2.586, 6.124], [9.75, 4.507, 8.242], [1.939, 6.898, 12.471], [9.269, 3.171, 7.457], [0.504, 5.069, 7.375], [4.152, 6.164, 6.065], [0.719, 6.55, 5.212], [4.848, 8.762, 10.22], [3.755, 4.588, 6.296], [3.457, 4.757, 12.528], [2.544, 9.824, 8.37], [3.454, 4.271, 7.86], [0.911, 9.306, 12.082], [7.463, 6.754, 8.382], [5.614, 3.335, 12.25], [7.668, 1.915, 11.878], [3.888, 0.28, 6.376], [4.923, 3.544, 5.797], [3.456, 8.74, 9.279], [9.679, 10.195, 7.652], [6.814, 7.536, 18.74], [2.699, 2.467, 20.835], [10.474, 2.459, 21.03], [4.104, 7.709, 21.326], [2.732, 0.71, 22.786], [7.983, 0.711, 22.787], [0.974, 6.497, 19.013], [2.524, 10.13, 16.032], [10.467, 5.956, 21.034], [7.977, 4.21, 22.801], [0.402, 10.35, 17.266], [7.215, 10.341, 17.789], [9.584, 7.61, 19.171], [5.761, 9.385, 14.45], [9.35, 4.206, 21.326], [2.728, 4.208, 22.796], [0.293, 0.704, 22.845], [2.523, 7.064, 15.414], [2.691, 5.953, 20.838], [1.791, 4.853, 18.035], [7.941, 5.954, 20.84], [5.227, 6.0, 18.742], [7.95, 2.47, 20.84], [10.474, 9.454, 21.027], [4.926, 1.509, 16.529], [4.357, 7.828, 19.284], [1.441, 2.458, 22.418], [7.98, 7.707, 22.791], [1.827, 7.979, 18.208], [5.539, 7.714, 22.855], [6.088, 3.502, 16.302], [9.154, 1.641, 15.062], [8.585, 6.075, 13.998], [10.29, 6.069, 17.461], [4.104, 4.21, 21.325], [6.692, 2.462, 22.422], [5.22, 9.458, 21.034], [4.497, 0.619, 19.168], [9.228, 0.755, 19.266], [8.714, 4.808, 16.17], [4.067, 6.431, 17.239], [4.337, 4.17, 19.166], [8.346, 10.308, 14.965], [0.289, 7.707, 22.85], [0.024, 4.086, 17.108], [5.543, 0.71, 22.848], [9.355, 7.705, 21.323], [5.536, 4.21, 22.854], [5.744, 9.311, 18.893], [4.109, 0.712, 21.322], [2.728, 7.707, 22.793], [6.687, 5.959, 22.426], [5.225, 2.462, 21.033], [4.022, 2.264, 18.169], [5.217, 5.962, 21.039], [3.161, 8.299, 16.791], [2.698, 9.457, 20.837], [2.712, 5.234, 16.184], [8.278, 6.483, 17.684], [7.155, 1.968, 15.468], [1.44, 9.454, 22.418], [8.358, 7.928, 16.415], [7.95, 9.457, 20.838], [8.25, 2.377, 18.748], [0.286, 4.206, 22.852], [9.36, 0.706, 21.32], [6.69, 9.459, 22.42], [9.364, 2.331, 16.947], [6.604, 5.25, 17.479], [1.436, 5.954, 22.422], [4.999, 9.237, 17.036], [6.299, 0.136, 15.999], [9.32, 4.062, 19.041], [6.399, 2.707, 18.169], [9.004, 3.489, 14.11], [6.756, 4.552, 14.681], [9.225, 9.486, 18.087], [1.447, 0.627, 16.475], [4.152, 3.858, 16.338], [0.698, 1.243, 15.261], [8.288, 4.757, 14.642], [2.114, 1.759, 17.35], [1.121, 4.244, 15.539], [8.033, 8.213, 14.15]]}, "structure_after_r2SCAN": {"cell_angstrom": [10.5, 10.5, 28.0], "elements": "O Si O O Si O O O O O O O Si Si O O Si Si O O Si O O O O O O Si Si O Si Si O Si Si Si O Si O O O Si Si O O O O O Si Si O O Si Si O O O O O O Si O O O O Si O O O O Si O O O O Hf O O Hf O O O O O O O Hf O O O O O O Hf O O O O Hf O O O Hf Hf O O Hf Hf O O O O O O O O Hf O Hf O Hf Hf O Hf O Hf O Hf O Hf Hf O Hf O O Hf O Hf Hf O O Hf O Hf O O O O Yb P O O P O O Yb", "tags": "111010100010011100000100100111111011000101011111000100100001010010110010122222112211112221212122112212111122211111121222122221212111212122211211111111111111", "positions_angstrom": [[2.362, 5.464, 10.16], [2.061, 8.328, 11.901], [10.148, 2.035, 11.022], [10.174, 3.996, 5.145], [5.954, 1.789, 11.696], [6.128, 1.006, 5.622], [5.665, 1.512, 10.118], [4.032, 7.667, 8.246], [0.287, 7.834, 7.46], [8.171, 8.088, 7.81], [5.176, 0.566, 12.454], [9.475, 1.37, 5.536], [5.433, 10.312, 6.517], [3.008, 4.159, 9.394], [9.828, 8.485, 9.817], [8.964, 10.297, 11.39], [9.619, 8.668, 8.21], [2.504, 10.096, 6.778], [2.319, 4.42, 5.523], [2.261, 8.677, 5.976], [0.765, 8.012, 5.916], [6.924, 7.18, 9.857], [1.303, 0.606, 6.405], [10.314, 9.224, 5.305], [8.937, 8.019, 12.47], [5.412, 8.695, 6.199], [7.575, 3.194, 5.446], [2.07, 5.353, 11.788], [4.895, 9.502, 12.85], [4.422, 3.98, 10.141], [5.743, 7.562, 10.876], [8.732, 1.266, 10.896], [10.121, 4.241, 9.75], [4.936, 7.294, 6.942], [4.746, 4.554, 11.625], [0.555, 3.308, 10.655], [6.409, 2.52, 7.749], [6.594, 1.3, 8.81], [6.242, 6.45, 7.389], [1.915, 2.976, 9.77], [8.523, 5.543, 8.368], [9.734, 8.892, 11.426], [10.264, 0.127, 6.189], [8.108, 1.296, 9.394], [0.928, 4.208, 11.956], [3.364, 9.024, 12.596], [5.266, 6.1, 11.432], [6.069, 8.455, 12.232], [9.132, 2.937, 5.853], [0.816, 5.0, 5.777], [6.099, 10.469, 8.0], [2.292, 8.191, 10.303], [6.217, 2.586, 6.124], [9.75, 4.507, 8.242], [1.788, 6.805, 12.4], [9.269, 3.171, 7.457], [0.504, 5.069, 7.375], [4.152, 6.164, 6.065], [0.719, 6.55, 5.212], [4.743, 8.738, 10.243], [3.755, 4.588, 6.296], [3.395, 4.732, 12.511], [2.544, 9.824, 8.37], [3.454, 4.271, 7.86], [0.734, 9.205, 12.025], [7.463, 6.754, 8.382], [5.558, 3.276, 12.21], [7.573, 1.765, 11.943], [3.888, 0.28, 6.376], [4.923, 3.544, 5.797], [3.382, 8.698, 9.274], [9.679, 10.195, 7.652], [5.918, 7.524, 18.555], [1.735, 2.48, 20.634], [9.509, 2.472, 20.829], [3.139, 7.721, 21.125], [1.767, 0.723, 22.586], [7.019, 0.724, 22.586], [0.073, 6.488, 18.891], [1.688, 10.09, 15.94], [9.503, 5.968, 20.834], [7.013, 4.223, 22.6], [-0.391, 10.424, 17.201], [6.375, 10.322, 17.674], [8.67, 7.612, 19.009], [5.312, 9.301, 14.385], [8.386, 4.219, 21.125], [1.763, 4.22, 22.595], [-0.672, 0.717, 22.644], [1.6, 7.086, 15.397], [1.727, 5.966, 20.637], [0.927, 4.88, 17.903], [6.976, 5.966, 20.639], [4.382, 5.997, 18.58], [6.986, 2.482, 20.639], [9.51, 9.467, 20.826], [4.125, 1.51, 16.325], [3.456, 7.844, 19.074], [0.477, 2.471, 22.217], [7.016, 7.719, 22.59], [0.93, 7.974, 18.127], [4.575, 7.726, 22.654], [5.248, 3.485, 16.117], [8.389, 1.678, 14.932], [7.737, 6.089, 13.832], [9.421, 6.071, 17.335], [3.139, 4.223, 21.124], [5.728, 2.474, 22.222], [4.256, 9.471, 20.833], [3.637, 0.61, 18.991], [8.31, 0.77, 19.088], [7.874, 4.855, 16.02], [3.275, 6.43, 17.052], [3.456, 4.191, 18.993], [7.73, 10.323, 14.973], [-0.675, 7.72, 22.649], [-0.821, 4.121, 16.968], [4.579, 0.723, 22.647], [8.391, 7.717, 21.122], [4.572, 4.223, 22.653], [4.883, 9.31, 18.746], [3.145, 0.724, 21.121], [1.764, 7.719, 22.592], [5.723, 5.972, 22.225], [4.26, 2.475, 20.832], [3.245, 2.267, 17.993], [4.252, 5.974, 20.838], [2.321, 8.283, 16.766], [1.734, 9.47, 20.636], [1.874, 5.242, 16.088], [7.409, 6.463, 17.566], [6.368, 1.947, 15.306], [0.476, 9.467, 22.217], [7.597, 7.909, 16.304], [6.986, 9.47, 20.637], [7.375, 2.4, 18.574], [-0.678, 4.218, 22.651], [8.396, 0.719, 21.119], [5.726, 9.471, 22.219], [8.524, 2.382, 16.809], [5.758, 5.206, 17.347], [0.472, 5.967, 22.221], [4.163, 9.266, 16.882], [5.524, 0.133, 15.91], [8.396, 4.109, 18.881], [5.521, 2.697, 17.993], [8.183, 3.538, 13.984], [5.927, 4.577, 14.542], [8.419, 9.498, 17.903], [0.66, 0.636, 16.372], [3.326, 3.861, 16.204], [-0.086, 1.268, 15.166], [7.457, 4.786, 14.505], [1.36, 1.763, 17.204], [0.29, 4.25, 15.424], [7.608, 8.247, 14.092]]}, "run_times": ["melt and quench of 2 cells with the learned potential PET-MAD, 64 runs (156 atoms): 1,892 to 5,159 s each on 4 vCPUs (AMD EPYC, Intel Xeon).", "r²SCAN relaxation in VASP, 128 runs (156 atoms): 728 to 9,802 s each on 16 vCPUs (AMD EPYC, Intel Xeon).", "HSE06 single point in VASP, 4 runs (156 atoms): 1,035 to 1,265 s each on 16 vCPUs (AMD EPYC, Intel Xeon)."]}